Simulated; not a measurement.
{"formula": "Fe2NiCuN", "space_group": "P4/mmm", "property": "optical response and colour of a metal", "method": {"name": "r²SCAN", "program": "dft", "known_error": "In our tests on 21 metals, its reflectance near 633 nm missed the measured one by 4 percentage points in the median, but by 19 to 28 in copper, TiN and AuAl₂, and in an earlier test by 38 in VN."}, "notes": ["The spectrum is that of independent particles, without local fields or spin–orbit coupling. The free electrons' damping isn't calculated, but taken as 0.1 eV. The transitions between bands are smeared by 0.1 eV, and their lifetimes, which would smooth peaks and dips, are left out.", "A reflectance is a flat surface's at normal incidence, and the colour is that of its mirror reflection in daylight. They and ε are means over polarisations. The film is free-standing and has that mean ε, and the sunlight is AM1.5G. The sphere is far smaller than the wavelength, and a value for a range is a mean over photon energy.", "The lowest plasmon is taken as the first energy at which ε₁ rises through zero with an ε₂ under 2, or under 5 if that zero is sharp. The strongest peak of energy loss can lie far higher. Over 8 eV ε₁ often grazes zero, so the plasmon can be many eV wide, and another zero could have counted. Its energy hasn't been tested against measurement.", "The remaining notes are on the crystal's structure and ground state.", "r²SCAN can give a metal moments that are too large, or that the real one lacks, and can choose the wrong order."], "caution": "Some of these results are doubtful; see the notes after them.", "structure": {"cell": {"a": 3.778, "c": 3.75}, "sites": [["Fe", "2e", 0, 0.5, 0.5], ["Ni", "1a", 0, 0, 0], ["Cu", "1c", 0.5, 0.5, 0], ["N", "1b", 0, 0, 0.5]], "relaxed_in": "r²SCAN", "starting_structure": "a calculated one from the Alexandria database"}, "values": {"unscreened_plasma_energy_of_free_electrons_eV": 3.49, "polarisation_of_plasmon_and_onset": "none, as they are those of the mean ε", "lowest_plasmon_eV": 12.11, "interband_onset_eV": null, "reflectance_percent": {"450 nm": 41, "550 nm": 46, "633 nm": 44, "650 nm": 44}, "permittivity_at_633_nm": {"ε1": 5.0, "ε2": 15}, "interband_ε2": {"0.5 eV": 55, "0.75 eV": 32, "1 eV": 25, "1.25 eV": 18, "1.5 eV": 15, "2 eV": 15, "3 eV": 12, "5 eV": 9.2}, "colour_CIELAB": {"L*": 73, "a*": -2, "b*": 4, "C*": 5}, "sunlight_absorbed_by_an_opaque_piece_percent": 50, "daylight_through_a_10_nm_film_percent": 30, "width_of_hyperbolic_range_eV": null, "absorption_of_a_small_sphere_in_water_um2_per_um3": {"400 to 700 nm": 15, "700 to 1350 nm": 7.7}, "mean_interband_ε2_from_800_to_2500_nm": 26}, "ground_state": {"method": "r²SCAN", "program": "dft", "energy_above_hull_meV_per_atom": 76, "magnetic_order": "ferromagnetic", "kind_of_order_is_decided_in_this_method": false}, "notes_on_the_results": {"notes": ["The mean ε₁ first rises through zero at 1.40 eV, but with an ε₂ of 16 that is too damped to count as a plasmon. The lowest zero that is sharp, or has little loss, is the plasmon at 12.11 eV.", "The mean ε₂ of the transitions between bands is already over 1 at 0.3 eV, the lowest energy that is looked at, so no onset is given. A clear window, in which it stays under 1 just above the plasmon, is looked for only where the plasmon lies under 5 eV.", "At 633 nm, depending on the polarisation, the reflectance runs from 41 to 48%, a contrast of 7 points.", "The absorption of a small sphere of it in water has no strong, clear peak between 0.5 and 5 eV, but rises to 54 μm² per μm³ by 5 eV. The sphere's plasmon needs ε₁ near −3.5 and a small ε₂.", "From 2.18 eV to 2.53 eV, ε₁ is negative for one polarisation and positive for another, and that is the widest of several such stretches. But to count as hyperbolic it has to be larger in size than ε₂ in both, and no such range is 0.05 eV wide. Within that stretch it comes nearest at 2.32 eV, where ε is 0.23 + 14i across c and 6.0 + 14i along c.", "r²SCAN puts the filled d bands of Cu too high, so any transitions from them begin too low, in a true metal by some tenths of an eV. These are the figures of the magnetic order that is given, and can change much with that order. The plasma energy and colour can be far off if the moments are false. Its magnetic order, with its orbitals, has less symmetry than the structure, and so adds to any difference between polarisations. Domains, or warmth, would average that part out.", "The order of its spins splits polarisations that the structure makes alike, so its contrast between polarisations and any hyperbolic range may owe something to that order, and aren't given as values.", "The remaining notes are on the crystal's structure and ground state.", "The magnetic order is undecided, since the lowest states are too close to rank with confidence.", "A distortion to a lower symmetry strains the crystal by up to 2.8%, which is averaged out in the structure that is given."]}, "run_times": {"this_property": ["r²SCAN single point with independent-particle optics (5 atoms, 1,600 k-points, 800-point k-mesh for the optics, 75 bands, k·p interpolation between the k-points, spin-polarised): 1.8 min on 4 vCPUs (AMD EPYC)."]}}